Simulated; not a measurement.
{"formula": "Fe2SiO4", "space_group": "Pnma", "property": "the elastic constants, and the bulk, shear and Young's moduli, in a hybrid", "method": {"name": "small strains in a hybrid, starting from the crystal as relaxed in HSEsol", "program": "dft", "run_in": "HSEsol", "as_run": ["The DFT code strained the relaxed crystal in HSEsol. Its stresses aren't corrected for its coarse k-mesh, since r²SCAN may not hold this insulator's state."], "in_general": "The crystal is strained slightly along each independent direction, in the hybrid that relaxed it and its own magnetic order. Each cell's atoms are relaxed on a coarse k-mesh, and r²SCAN's change of stress on a fine one corrects for that, except in a magnetic or correlated insulator, or where a strain nearly closes r²SCAN's gap. The moduli are Hill's means at 0 K. The DFT code relaxes the crystal and each strained cell's atoms, and gives the stresses. Our own scripts combine them and fit the constants."}, "caution": "Some of these results are doubtful; see the notes after them.", "values": {"bulk_modulus_in_GPa": 148, "shear_modulus_in_GPa": 53, "Young's_modulus_in_GPa": 142}, "structure": {"cell": {"a": 10.357, "b": 6.026, "c": 4.783}, "sites": [["Fe", "4a", 0, 0, 0], ["Fe", "4c", 0.2203, 0.25, 0.485], ["Si", "4c", 0.4029, 0.25, 0.9303], ["O", "4c", 0.048, 0.25, 0.7098], ["O", "4c", 0.409, 0.25, 0.2689], ["O", "8d", 0.1659, 0.5346, 0.2885]], "relaxed_in": "HSEsol", "starting_structure": "a measured one from the Crystallography Open Database"}, "notes_on_the_results": {"notes": ["The DFT code strained the relaxed crystal in HSEsol. Its stresses aren't corrected for its coarse k-mesh, since r²SCAN may not hold this insulator's state.", "Elastic constants in GPa (atoms relaxed under strains of about 1%, x along a and y in the plane of a and b): C₁₁ = 183, C₁₂ = 104, C₁₃ = 105, C₂₂ = 262, C₂₃ = 108, C₃₃ = 285, C₄₄ = 49.5, C₅₅ = 61.7, C₆₆ = 30.2.", "A polycrystal, by Hill's mean: bulk modulus 148 GPa, shear modulus 52.8 GPa, Young's modulus 142 GPa, Poisson's ratio 0.34."]}, "run_times": {"this_calculation": ["HSEsol relaxation in a fixed cell for the elastic constants, 7 runs (28 atoms, 32 k-points, spin-polarised): from 11 min (1 step) to 2.7 h (9 steps) on 16 vCPUs, summing to 8.8 h."]}}